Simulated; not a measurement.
{"material": "Pbca ZnAs(001) on Pnma GeSe(100)", "family": "junctions of semiconductors and insulators", "design": {"substrate": "GeSe", "film": "ZnAs", "fit": 1}, "method": "One abrupt interface between two stoichiometric slabs in vacuum, at 0 K, with the film strained to the substrate. Indices are on the axes of each space group's standard setting. Each crystal was relaxed beforehand in r²SCAN+rVV10 in VASP. The learned potential PET-MAD ranked its faces and endings, and with D3 chose the arrangement, and but for magnetic metals and some other magnets set the film's thinning and inner displacements and each slab's far face, which DFT holds as they are. r²SCAN+rVV10 in our DFT code (PAW, 480 eV, dipole correction) relaxed up to 6 Å on each side of the interface, and the same atoms of each slab alone, for up to three pairs of endings. The values are those of the pair with the highest work of separation less the cost of its two cuts, which is the potential's less what the bare slabs gain in DFT. Band edges are those of the unstrained bulk crystals in HSE06, plus any spin–orbit shift, lined up by the atoms' potentials in each slab's middle, and followed to the interface along any field there. The spin–orbit shifts of GeSe and ZnAs are from r²SCAN in VASP.", "check_against_measurements": {"summary": "The valence offsets were compared with published measurements on 103 pairs, whatever face was measured, and the conduction offsets on 40, many of them derived from measured gaps. They were 0.91 and 0.93 eV off (root mean square). Half of the valence offsets were within 0.38 eV, but 19 missed by over 1 eV, and the worst by 3.9 eV. Sorted afterwards, those with a face that is said to be made neutral by a partly filled plane, or with a warning of a field, did no better than predicting no change, and those with a gap of over 6 eV were about 1.2 eV off. The work and the dipole are unchecked. About a fifth of the library was added after this comparison: most of its magnets, ordered alloys and semimetals, every crystal of over 24 atoms, and those with Pr, Nd or a noble gas.", "properties": {"valence offset": {"bar": "missed, with a mean error in a change of 0.92 eV, against a bar of 0.35 and 1.76 for predicting no change", "least_change_taken_as_resolved": "0.95 eV"}, "conduction offset": {"bar": "missed, with a mean error in a change of 0.70 eV, against a bar of 0.35 and 1.42 for predicting no change", "least_change_taken_as_resolved": "0.95 eV"}}}, "warnings": ["Nothing tests how far the two crystals would react in time, or whether this interface could be grown. Other faces, endings or oxygen contents can give very different values."], "caution": "Some of these results are doubtful; see the notes after them.", "substrate": {"formula": "GeSe", "space_group": "Pnma", "lattice_lengths_A": [10.904, 3.785, 4.571], "face": "(100)", "cells_in_the_ending": 1, "outer_planes_before_relaxing": "GeSe, GeSe at 2.6 Å", "on_the_relaxed_bare_face": "each element's outermost atom lies at a depth of 0.0 Å for Ge and 0.2 Å for Se", "hse06_gap_eV": 1.33, "r2scan_rvv10_gap_without_spin_orbit_coupling_eV": 1.04, "spin_orbit_coupling_included": true, "bare_ionisation_energy_eV": 4.96, "bare_electron_affinity_eV": 3.63}, "film": {"formula": "ZnAs", "space_group": "Pbca", "lattice_lengths_A": [5.661, 7.215, 7.531], "face": "(001)", "cells_in_the_ending": 1, "outer_planes_before_relaxing": "Zn₂As₂, Zn₂As₂ at 1.9 Å", "on_the_relaxed_bare_face": "each element's outermost atom lies at a depth of 0.0 Å for As and 0.6 Å for Zn", "note": "The lattice lengths are the unstrained crystal's, and the bare levels the strained film's.", "hse06_gap_eV": 0.91, "r2scan_rvv10_gap_without_spin_orbit_coupling_eV": 0.78, "spin_orbit_coupling_included": true, "bare_ionisation_energy_eV": 4.91, "bare_electron_affinity_eV": 4.0}, "fit": "2 cells of ZnAs(001) on 5 of GeSe(100), with [100] along [011], in 86.5 Å² and 196 atoms; the film is strained by +5.0% and +0.9% in the plane and −1.9% along its normal", "values": {"valence_offset_eV": 0.29, "conduction_offset_eV": -0.13, "work_of_separation_J_per_m2": 0.42, "shortest_distance_across_A": 2.48, "interface_dipole_eV": 0.24, "alignment": "between types I and II, as the two conduction edges are nearly level"}, "standard_errors": {}, "definitions": {"valence_offset_eV": "The film's valence edge less the substrate's.", "conduction_offset_eV": "The film's conduction edge less the substrate's.", "work_of_separation_J_per_m2": "The energy to part the interface into two relaxed slabs, with the film still strained.", "shortest_distance_across_A": "The shortest distance between an atom of the substrate and one of the film.", "interface_dipole_eV": "How far joining raises the film's levels against the substrate's, from where a common vacuum level puts them."}, "search": ["the learned potential PET-MAD, with D3's dispersion, relaxed 32 placings, and has a work of separation of 0.44 J/m² for this one", "GeSe ends, before relaxing and in one cell of its face, in GeSe, GeSe at 2.6 Å", "ZnAs ends, before relaxing and in one cell of its face, in Zn₂As₂, Zn₂As₂ at 1.9 Å"], "other_endings": [], "bonding": "shortest distance across 2.48 Å (Zn–Se, the film's atom first); contacts within 1.17 times their covalent radii and 0.7 Å of both atoms' shortest: Zn–Se 2.3 per nm² at 2.48–2.66 Å, As–Ge 2.3 per nm² at 2.74–2.75 Å", "structure": {"cell_A": [[3.785, 4.571, 0.0], [-11.356, 9.142, 0.0], [0.0, 0.0, 61.44]], "symbols": "Ge Se Se Ge Ge Se Se Ge Ge Se Se Ge Ge Se Se Ge Ge Se Se Ge Ge Se Se Ge Ge Se Se Ge Ge Se Se Ge Ge Se Se Ge Ge Se Se Ge Ge Se Se Ge Ge Se Se Ge Ge Se Se Ge Ge Se Se Ge Ge Se Se Ge Ge Se Se Ge Ge Se Se Ge Ge Se Se Ge Ge Se Se Ge Ge Se Se Ge Ge Se Se Ge Ge Se Se Ge Ge Se Se Ge Ge Se Se Ge Ge Se Se Ge Zn Zn As As As As Zn Zn Zn Zn As As As As Zn Zn Zn Zn As As As As Zn Zn Zn Zn As As As As Zn Zn Zn Zn As As As As Zn Zn Zn Zn As As As As Zn Zn Zn Zn As As As As Zn Zn Zn Zn As As As As Zn Zn Zn Zn As As As As Zn Zn Zn Zn As As As As Zn Zn Zn Zn As As As As Zn Zn Zn Zn As As As As Zn Zn", "substrate_atoms": 100, "positions_from_the_learned_potential_A": [[-8.52, 7.39, 6.91], [-10.41, 9.11, 7.13], [-4.73, 11.4, 9.39], [-6.63, 9.69, 9.6], [-8.52, 8.61, 12.43], [-6.62, 11.48, 12.7], [-4.73, 9.19, 14.93], [-6.62, 10.9, 15.19], [-8.52, 7.39, 17.88], [-10.41, 9.09, 18.15], [-4.73, 11.38, 20.38], [-6.62, 9.67, 20.65], [-8.52, 8.61, 23.33], [-6.62, 11.48, 23.6], [-4.73, 9.19, 25.83], [-6.62, 10.9, 26.1], [-8.56, 7.57, 28.92], [-10.44, 9.3, 29.13], [-8.51, 6.96, 31.42], [-6.66, 9.87, 31.59], [-0.95, 7.39, 6.91], [-2.84, 9.11, 7.13], [-0.95, 6.83, 9.39], [-2.84, 5.12, 9.6], [-4.73, 4.04, 12.43], [-2.84, 6.91, 12.7], [-0.95, 4.62, 14.93], [-2.84, 6.33, 15.19], [-0.95, 7.39, 17.88], [-2.84, 9.09, 18.15], [-0.95, 6.81, 20.38], [-2.84, 5.1, 20.65], [-4.73, 4.04, 23.33], [-2.84, 6.91, 23.6], [-0.95, 4.62, 25.83], [-2.84, 6.33, 26.1], [-0.82, 7.58, 29.13], [-2.79, 9.24, 29.18], [-0.87, 7.06, 31.78], [-2.85, 5.42, 32.01], [-4.74, 7.39, 6.91], [-6.63, 9.11, 7.13], [-4.73, 6.83, 9.39], [-2.84, 9.69, 9.6], [-4.73, 8.61, 12.43], [-6.62, 6.91, 12.7], [-4.73, 4.62, 14.93], [-6.62, 6.33, 15.19], [-4.73, 7.39, 17.88], [-6.62, 9.09, 18.15], [-4.73, 6.81, 20.38], [-2.84, 9.67, 20.65], [-4.73, 8.61, 23.33], [-6.62, 6.91, 23.6], [-4.73, 4.62, 25.83], [-6.62, 6.33, 26.1], [-4.69, 7.52, 28.92], [-6.61, 9.23, 29.09], [-4.76, 7.01, 31.42], [-2.86, 9.82, 31.65], [-8.52, 11.96, 6.91], [0.94, 4.54, 7.13], [-8.52, 11.4, 9.39], [-10.41, 9.69, 9.6], [2.84, 4.04, 12.43], [0.95, 2.34, 12.7], [-8.52, 9.19, 14.93], [0.95, 1.75, 15.19], [-8.52, 11.96, 17.88], [0.95, 4.52, 18.15], [-8.52, 11.38, 20.38], [-10.41, 9.67, 20.65], [2.84, 4.04, 23.33], [0.95, 2.34, 23.6], [-8.52, 9.19, 25.83], [0.95, 1.75, 26.1], [-8.56, 12.19, 28.84], [0.98, 4.81, 29.01], [-8.55, 11.65, 31.32], [-10.29, 9.77, 31.7], [-0.95, 2.82, 6.91], [-2.84, 4.54, 7.13], [-0.95, 2.26, 9.39], [0.94, 5.12, 9.6], [-0.95, 4.04, 12.43], [-2.84, 2.34, 12.7], [2.84, 4.62, 14.93], [0.95, 6.33, 15.19], [-0.95, 2.82, 17.88], [-2.84, 4.52, 18.15], [-0.95, 2.23, 20.38], [0.95, 5.1, 20.65], [-0.95, 4.04, 23.33], [-2.84, 2.34, 23.6], [2.84, 4.62, 25.83], [0.95, 6.33, 26.1], [-0.89, 3.31, 28.35], [-2.78, 4.72, 29.13], [-0.91, 2.23, 31.97], [0.94, 5.1, 31.89], [-2.74, 4.56, 53.9], [2.09, 4.64, 53.91], [-1.51, 2.59, 54.52], [-7.07, 13.01, 54.53], [0.28, 3.19, 52.95], [-1.62, 6.59, 52.94], [-10.41, 10.04, 52.59], [0.78, 6.39, 52.61], [-8.18, 12.4, 51.0], [-1.13, 3.79, 51.0], [2.2, 5.55, 50.73], [-3.58, 4.27, 50.73], [0.34, 4.95, 49.25], [-9.05, 10.77, 49.25], [-0.73, 7.17, 49.02], [-0.1, 2.22, 49.02], [-2.62, 4.88, 47.28], [1.79, 4.5, 47.28], [-1.55, 2.66, 47.05], [-7.16, 13.05, 47.05], [0.3, 3.25, 45.56], [-1.67, 6.57, 45.55], [-10.0, 10.17, 45.32], [0.74, 5.98, 45.32], [-8.1, 12.46, 43.59], [-1.16, 3.71, 43.59], [2.19, 5.54, 43.35], [-3.56, 4.29, 43.35], [0.34, 4.95, 41.86], [-9.05, 10.77, 41.86], [-0.73, 7.17, 41.63], [-0.1, 2.22, 41.63], [-2.62, 4.88, 39.89], [1.79, 4.5, 39.89], [-1.55, 2.66, 39.66], [-7.16, 13.05, 39.66], [0.3, 3.25, 38.18], [-1.66, 6.56, 38.18], [-10.09, 10.12, 37.92], [0.74, 6.02, 37.92], [-8.52, 12.36, 36.38], [-1.17, 3.72, 36.27], [2.2, 5.52, 35.94], [-3.53, 4.27, 35.9], [0.3, 4.89, 34.56], [-9.03, 10.76, 34.51], [-0.79, 7.05, 34.43], [-0.04, 2.3, 34.31], [-8.41, 9.13, 53.9], [-3.58, 9.21, 53.91], [-7.19, 7.17, 54.52], [-1.39, 8.44, 54.53], [-5.4, 7.77, 52.95], [-7.3, 11.16, 52.94], [-4.73, 5.47, 52.59], [-4.9, 10.96, 52.61], [-2.5, 7.83, 51.0], [-6.81, 8.36, 51.0], [-3.48, 10.12, 50.73], [-9.26, 8.84, 50.73], [-5.34, 9.52, 49.25], [-3.37, 6.2, 49.25], [-6.41, 11.74, 49.02], [-5.78, 6.79, 49.02], [-8.3, 9.45, 47.28], [-3.88, 9.07, 47.28], [-7.23, 7.23, 47.05], [-1.48, 8.48, 47.05], [-5.38, 7.82, 45.56], [-7.35, 11.14, 45.55], [-4.32, 5.6, 45.32], [-4.94, 10.55, 45.32], [-2.42, 7.89, 43.59], [-6.83, 8.28, 43.59], [-3.49, 10.11, 43.35], [-9.24, 8.86, 43.35], [-5.34, 9.52, 41.86], [-3.37, 6.2, 41.86], [-6.41, 11.74, 41.63], [-5.78, 6.79, 41.63], [-8.3, 9.45, 39.89], [-3.88, 9.07, 39.89], [-7.23, 7.23, 39.66], [-1.48, 8.48, 39.66], [-5.37, 7.82, 38.18], [-7.35, 11.12, 38.19], [-4.34, 5.57, 37.92], [-4.9, 10.62, 37.91], [-2.47, 7.9, 36.29], [-6.82, 8.64, 36.33], [-3.49, 10.07, 35.93], [-9.22, 8.85, 35.99], [-5.33, 9.47, 34.43], [-3.31, 6.26, 34.53], [-6.57, 11.47, 34.94], [-5.59, 6.97, 34.83]], "relaxed_positions_A": [[-8.52, 7.39, 6.91], [-10.41, 9.11, 7.13], [-4.73, 11.4, 9.39], [-6.63, 9.69, 9.6], [-8.52, 8.61, 12.43], [-6.62, 11.48, 12.7], [-4.73, 9.19, 14.93], [-6.62, 10.9, 15.19], [-8.52, 7.39, 17.88], [-10.41, 9.09, 18.15], [-4.73, 11.38, 20.38], [-6.62, 9.67, 20.65], [-8.52, 8.61, 23.33], [-6.62, 11.48, 23.6], [-4.73, 9.19, 25.83], [-6.62, 10.9, 26.1], [-8.57, 7.55, 28.89], [-10.44, 9.29, 29.12], [-8.53, 6.92, 31.4], [-6.69, 9.84, 31.55], [-0.95, 7.39, 6.91], [-2.84, 9.11, 7.13], [-0.95, 6.83, 9.39], [-2.84, 5.12, 9.6], [-4.73, 4.04, 12.43], [-2.84, 6.91, 12.7], [-0.95, 4.62, 14.93], [-2.84, 6.33, 15.19], [-0.95, 7.39, 17.88], [-2.84, 9.09, 18.15], [-0.95, 6.81, 20.38], [-2.84, 5.1, 20.65], [-4.73, 4.04, 23.33], [-2.84, 6.91, 23.6], [-0.95, 4.62, 25.83], [-2.84, 6.33, 26.1], [-0.82, 7.54, 29.1], [-2.8, 9.18, 29.17], [-0.88, 6.99, 31.74], [-2.86, 5.33, 31.92], [-4.74, 7.39, 6.91], [-6.63, 9.11, 7.13], [-4.73, 6.83, 9.39], [-2.84, 9.69, 9.6], [-4.73, 8.61, 12.43], [-6.62, 6.91, 12.7], [-4.73, 4.62, 14.93], [-6.62, 6.33, 15.19], [-4.73, 7.39, 17.88], [-6.62, 9.09, 18.15], [-4.73, 6.81, 20.38], [-2.84, 9.67, 20.65], [-4.73, 8.61, 23.33], [-6.62, 6.91, 23.6], [-4.73, 4.62, 25.83], [-6.62, 6.33, 26.1], [-4.71, 7.46, 28.9], [-6.62, 9.19, 29.06], [-4.78, 6.96, 31.41], [-2.88, 9.77, 31.64], [-8.52, 11.96, 6.91], [0.94, 4.54, 7.13], [-8.52, 11.4, 9.39], [-10.41, 9.69, 9.6], [2.84, 4.04, 12.43], [0.95, 2.34, 12.7], [-8.52, 9.19, 14.93], [0.95, 1.75, 15.19], [-8.52, 11.96, 17.88], [0.95, 4.52, 18.15], [-8.52, 11.38, 20.38], [-10.41, 9.67, 20.65], [2.84, 4.04, 23.33], [0.95, 2.34, 23.6], [-8.52, 9.19, 25.83], [0.95, 1.75, 26.1], [-8.55, 12.18, 28.77], [0.96, 4.78, 28.99], [-8.54, 11.62, 31.26], [-10.27, 9.75, 31.68], [-0.95, 2.82, 6.91], [-2.84, 4.54, 7.13], [-0.95, 2.26, 9.39], [0.94, 5.12, 9.6], [-0.95, 4.04, 12.43], [-2.84, 2.34, 12.7], [2.84, 4.62, 14.93], [0.95, 6.33, 15.19], [-0.95, 2.82, 17.88], [-2.84, 4.52, 18.15], [-0.95, 2.23, 20.38], [0.95, 5.1, 20.65], [-0.95, 4.04, 23.33], [-2.84, 2.34, 23.6], [2.84, 4.62, 25.83], [0.95, 6.33, 26.1], [-0.9, 3.3, 28.3], [-2.79, 4.71, 29.13], [-0.92, 2.18, 31.98], [0.93, 5.05, 31.85], [-2.75, 4.57, 53.86], [2.08, 4.65, 53.87], [-1.52, 2.6, 54.49], [-7.08, 13.02, 54.49], [0.26, 3.2, 52.91], [-1.64, 6.59, 52.9], [-10.42, 10.04, 52.56], [0.76, 6.39, 52.58], [-8.2, 12.41, 50.97], [-1.14, 3.79, 50.97], [2.19, 5.55, 50.7], [-3.6, 4.27, 50.69], [0.33, 4.96, 49.22], [-9.07, 10.78, 49.21], [-0.75, 7.17, 48.99], [-0.12, 2.23, 48.99], [-2.64, 4.89, 47.25], [1.78, 4.5, 47.25], [-1.56, 2.67, 47.01], [-7.17, 13.06, 47.02], [0.28, 3.25, 45.53], [-1.68, 6.57, 45.52], [-10.01, 10.17, 45.29], [0.73, 5.98, 45.29], [-8.12, 12.47, 43.56], [-1.17, 3.71, 43.56], [2.18, 5.54, 43.32], [-3.58, 4.29, 43.32], [0.33, 4.96, 41.83], [-9.07, 10.78, 41.82], [-0.75, 7.17, 41.6], [-0.12, 2.23, 41.6], [-2.64, 4.89, 39.86], [1.78, 4.5, 39.86], [-1.56, 2.67, 39.62], [-7.17, 13.06, 39.63], [0.32, 3.23, 38.15], [-1.65, 6.54, 38.15], [-10.12, 10.08, 37.86], [0.76, 6.04, 37.86], [-8.57, 12.3, 36.33], [-1.15, 3.76, 36.23], [2.21, 5.51, 35.93], [-3.52, 4.26, 35.87], [0.32, 4.89, 34.52], [-9.02, 10.74, 34.43], [-0.79, 7.03, 34.4], [-0.03, 2.28, 34.29], [-8.43, 9.14, 53.86], [-3.6, 9.22, 53.87], [-7.2, 7.17, 54.49], [-1.41, 8.45, 54.49], [-5.41, 7.77, 52.91], [-7.31, 11.16, 52.9], [-4.74, 5.47, 52.56], [-4.92, 10.97, 52.58], [-2.52, 7.84, 50.97], [-6.82, 8.36, 50.97], [-3.49, 10.12, 50.7], [-9.27, 8.85, 50.69], [-5.35, 9.53, 49.22], [-3.39, 6.21, 49.21], [-6.42, 11.74, 48.99], [-5.79, 6.8, 48.99], [-8.32, 9.46, 47.25], [-3.9, 9.07, 47.25], [-7.24, 7.24, 47.01], [-1.5, 8.48, 47.02], [-5.39, 7.82, 45.53], [-7.36, 11.14, 45.52], [-4.34, 5.6, 45.29], [-4.95, 10.56, 45.29], [-2.44, 7.9, 43.56], [-6.85, 8.28, 43.56], [-3.5, 10.11, 43.32], [-9.26, 8.86, 43.32], [-5.35, 9.53, 41.83], [-3.39, 6.21, 41.82], [-6.42, 11.74, 41.6], [-5.79, 6.8, 41.6], [-8.32, 9.46, 39.86], [-3.9, 9.07, 39.86], [-7.24, 7.24, 39.62], [-1.5, 8.48, 39.63], [-5.36, 7.79, 38.15], [-7.33, 11.1, 38.16], [-4.36, 5.53, 37.85], [-4.88, 10.65, 37.85], [-2.49, 7.87, 36.24], [-6.8, 8.66, 36.3], [-3.48, 10.07, 35.9], [-9.21, 8.85, 35.96], [-5.32, 9.48, 34.37], [-3.31, 6.24, 34.46], [-6.57, 11.46, 34.92], [-5.57, 6.99, 34.8]], "largest_force_eV_per_A": 0.031}, "notes_on_the_results": {"warnings": ["The calculated cell of GeSe differs in shape from its measured one by over 5%, so the fit and the strains may not be the real crystal's.", "The comparison with measurements had no search of the whole zone, and took every spin–orbit shift from r²SCAN, so it doesn't test how the edges of ZnAs are found here."]}, "run_times": ["structure search with the learned potential PET-MAD and D3 (196 atoms): 344 s on 16 vCPUs (AMD EPYC).", "r²SCAN+rVV10 potentials and edges of a bulk crystal in our DFT code, 2 runs (8 to 16 atoms): 7 s each on 16 vCPUs (AMD EPYC).", "HSE06 band edges of a bulk crystal in our DFT code, 2 runs (8 to 16 atoms): 10 to 13 s each on 16 vCPUs (AMD EPYC).", "r²SCAN+rVV10 relaxation of a slab in our DFT code, 3 runs (96 to 196 atoms): 192 to 1,400 s each on 16 vCPUs (AMD EPYC).", "r²SCAN+rVV10 single point of a slab in our DFT code, 3 runs (96 to 196 atoms): 98 to 540 s each on 16 vCPUs (AMD EPYC).", "HSE06 band edges of GeSe, at listed points and over the zone, in our DFT code (8 atoms): 22 s on 16 vCPUs (Intel Xeon).", "HSE06 band edges of ZnAs, at listed points and over the zone, in our DFT code (16 atoms): 15 s on 16 vCPUs (AMD EPYC)."]}